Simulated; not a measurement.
{"material": "amorphous Si₅₄Zr₁₈Ca₁₅B₁₃ oxide", "family": "silicate glasses and oxynitrides", "design": {"base": "Si", "second": "Zr", "second_percent": 18, "third": "B", "third_percent": 13, "fourth": "Ca", "fourth_percent": 15, "nitrogen": 0}, "nominal_atomic_percent": {"B": 4.67, "Ca": 5.39, "O": 64.09, "Si": 19.39, "Zr": 6.46}, "method": "One cell of this glass, which learned potentials quenched from the melt and DFT then relaxed. One cell's values scatter about the glass's. Springs kept the hot anions from pairing. So fast a quench leaves more disorder than a real glass has, and the composition may really crystallise or unmix. VASP then calculated the cells in r²SCAN+rVV10 at one k-point, without spin. A cell counts as relaxed if no force is over 0.15 eV/Å. A learned potential proposes how the ions follow a strain or a field, and directions in which it slides are pinned. That can leave one cell's modulus a fifth too high. The moduli are Voigt's averages, an upper bound. Neighbours are counted within 1.32 times the cation's usual distance to its three nearest anions, and their means are over the cations. The mean bond length averages each kind of bond's median. The formation energy is from the elements' crystals and molecules, whose runs had their own cutoff and k-meshes, with no correction. The electrons' responses are plain r²SCAN's. The spectrum is of independent electrons on a finer mesh, with the empty bands raised by HSE06's shift. Tauc's line is fitted where α is 30,000 to 200,000 per cm, and no gap is given where it ends well below the cells' lowest transitions. The index is at 633 nm, from ε∞ in a finite field, with that spectrum's dispersion.", "check_against_measurements": {"summary": "Against measurements on dense films and bulk glasses of oxides and oxynitrides, this method's mean error, and its root-mean-square error in a change, were: density 1% low and 5% (45 cases); Young's modulus 18% low and 21% (29 cases); index 1% high and 3% (34 cases); dielectric constant κ 3% low and 37% (76 cases); Tauc gap 13% low and 23% (31 cases, and 1 with no value). Over amorphous materials of all sorts, they were 1% high and 2% for 50 bond lengths, and 1% high and 13% for 53 coordination numbers. No formation energy or thermal conductivity was compared.", "properties": {"density": {"bar": "met", "least_change_taken_as_resolved": "12%"}, "Young's modulus": {"bar": "missed, with an error in a change of 21% (23% among films), against a bar of 11% and 64% for predicting no change", "least_change_taken_as_resolved": "26%"}, "refractive index": {"bar": "missed, with an error in a change of 4.1% among films, against a bar of 3.5% and 19% for predicting no change", "least_change_taken_as_resolved": "7%"}, "dielectric constant κ": {"bar": "missed, with an error in a change of 37% (45% among films), against a bar of 15% and 90% for predicting no change", "least_change_taken_as_resolved": "57%"}, "Tauc gap": {"bar": "missed, with an error in a change of 23%, against a bar of 9% and 39% for predicting no change", "least_change_taken_as_resolved": "26%"}, "mean bond length": {"bar": "missed, with an error in a change of 2.7% among films, against a bar of 2% and 22% for predicting no change", "least_change_taken_as_resolved": "4%"}, "mean coordination number": {"bar": "missed, with an error in a change of 13% (15% among films), against a bar of 10% and 69% for predicting no change", "least_change_taken_as_resolved": "17%"}}}, "atoms_in_the_cell": {"B": 6, "Ca": 5, "O": 64, "Si": 19, "Zr": 6}, "density_g_per_cm3": 2.856, "youngs_modulus_gpa": 61.898, "mean_coordination": 4.528, "mean_bond_length_angstrom": 1.877, "formation_energy_ev_per_atom": -3.061, "bulk_modulus_gpa": 48.643, "shear_modulus_gpa": 24.03, "failures": [], "structure_from_the_learned_potential": {"cubic_cell_side_angstrom": 11.146, "positions_angstrom": {"B": [[0.904, 6.286, 8.382], [2.175, 1.229, 0.167], [2.355, 6.145, 10.388], [4.307, 8.405, 5.399], [3.399, 5.193, 2.578], [7.472, 9.713, 0.131]], "Ca": [[0.542, 8.335, 5.262], [7.332, 0.312, 8.669], [6.204, 10.741, 5.347], [9.903, 5.513, 10.873], [9.376, 6.733, 3.44]], "O": [[5.338, 8.052, 4.642], [5.951, 5.96, 7.861], [1.654, 10.188, 6.27], [8.443, 9.854, 1.094], [7.843, 6.698, 9.722], [0.167, 2.883, 9.122], [1.04, 7.539, 7.973], [7.76, 0.355, 3.116], [0.354, 3.693, 3.185], [2.15, 5.156, 2.074], [3.047, 7.797, 5.298], [2.918, 9.645, 9.548], [3.752, 0.151, 4.813], [1.773, 9.987, 2.954], [10.633, 5.754, 1.799], [0.627, 9.195, 0.689], [4.407, 3.969, 8.578], [4.708, 7.904, 1.645], [3.614, 5.593, 3.965], [7.734, 10.022, 6.648], [9.191, 7.99, 5.276], [6.648, 1.501, 6.862], [8.819, 3.45, 11.084], [7.172, 2.717, 2.034], [5.508, 3.889, 6.17], [5.766, 5.298, 10.39], [10.36, 9.85, 6.456], [10.112, 4.798, 5.479], [0.883, 0.885, 0.229], [3.102, 5.041, 10.501], [3.344, 0.405, 7.551], [0.444, 10.133, 8.786], [10.381, 10.617, 2.597], [0.169, 1.051, 7.188], [2.907, 1.125, 10.112], [7.942, 9.382, 9.984], [10.214, 2.216, 4.759], [9.472, 1.188, 9.218], [9.167, 1.281, 1.13], [11.11, 8.17, 3.153], [2.68, 7.414, 10.73], [7.351, 6.565, 2.627], [6.955, 1.397, 10.894], [2.881, 1.707, 1.237], [0.422, 3.772, 0.545], [3.604, 5.573, 6.613], [4.771, 2.95, 10.986], [1.296, 6.025, 5.267], [9.496, 2.937, 7.206], [6.186, 9.929, 0.372], [5.052, 0.012, 9.501], [6.087, 1.915, 4.435], [10.143, 7.755, 10.174], [4.573, 5.098, 1.978], [1.052, 6.041, 9.79], [8.97, 8.127, 7.878], [5.241, 0.888, 2.337], [5.449, 7.851, 9.686], [0.549, 5.196, 7.624], [7.865, 3.468, 5.283], [1.185, 3.426, 5.656], [4.338, 9.452, 6.322], [1.607, 1.474, 3.823], [3.701, 10.522, 0.957]], "Si": [[6.579, 1.53, 2.956], [8.957, 11.051, 2.039], [0.373, 10.609, 7.272], [6.53, 2.687, 5.821], [2.925, 6.179, 5.295], [4.507, 4.285, 10.197], [0.619, 2.591, 4.32], [0.498, 4.834, 6.061], [0.389, 9.428, 2.276], [0.614, 4.631, 1.911], [3.483, 11.092, 9.101], [9.402, 3.307, 5.647], [6.227, 6.496, 9.405], [8.751, 8.054, 9.447], [4.893, 4.839, 7.319], [7.912, 2.333, 0.626], [8.935, 8.975, 6.492], [10.396, 1.984, 8.148], [3.212, 10.678, 6.196]], "Zr": [[10.652, 2.208, 10.86], [0.981, 8.601, 9.965], [3.0, 0.344, 2.833], [5.535, 6.717, 2.912], [4.909, 1.001, 0.229], [4.382, 8.847, 11.125]]}}, "structure_relaxed_by_dft": {"cubic_cell_side_angstrom": 11.129, "positions_angstrom": {"B": [[0.889, 6.285, 8.369], [2.177, 1.227, 0.184], [2.353, 6.138, 10.38], [4.308, 8.397, 5.398], [3.404, 5.188, 2.574], [7.45, 9.703, 0.142]], "Ca": [[0.547, 8.328, 5.251], [7.318, 0.305, 8.651], [6.209, 10.697, 5.314], [9.871, 5.512, 10.865], [9.372, 6.688, 3.447]], "O": [[5.347, 8.059, 4.636], [5.943, 5.949, 7.841], [1.655, 10.169, 6.261], [8.419, 9.836, 1.112], [7.833, 6.695, 9.704], [0.189, 2.874, 9.101], [1.045, 7.541, 7.964], [7.759, 0.362, 3.128], [0.376, 3.679, 3.172], [2.154, 5.168, 2.066], [3.047, 7.789, 5.286], [2.901, 9.641, 9.519], [3.768, 0.134, 4.799], [1.779, 9.95, 2.98], [10.623, 5.74, 1.792], [0.636, 9.195, 0.7], [4.394, 3.961, 8.58], [4.684, 7.891, 1.645], [3.607, 5.581, 3.964], [7.71, 9.981, 6.641], [9.186, 7.955, 5.272], [6.634, 1.475, 6.835], [8.813, 3.441, 11.059], [7.174, 2.717, 2.034], [5.476, 3.872, 6.167], [5.77, 5.29, 10.372], [10.338, 9.843, 6.429], [10.084, 4.796, 5.443], [0.882, 0.88, 0.25], [3.105, 5.041, 10.511], [3.33, 0.428, 7.533], [0.426, 10.137, 8.768], [10.374, 10.593, 2.612], [0.168, 1.063, 7.147], [2.905, 1.127, 10.105], [7.931, 9.372, 9.978], [10.181, 2.212, 4.732], [9.461, 1.187, 9.187], [9.155, 1.268, 1.125], [11.086, 8.137, 3.149], [2.666, 7.413, 10.714], [7.366, 6.583, 2.584], [6.95, 1.382, 10.875], [2.891, 1.711, 1.251], [0.436, 3.767, 0.531], [3.587, 5.568, 6.616], [4.774, 2.948, 10.992], [1.29, 6.017, 5.257], [9.48, 2.948, 7.188], [6.161, 9.924, 0.375], [5.043, 0.007, 9.479], [6.05, 1.919, 4.419], [10.135, 7.749, 10.176], [4.588, 5.085, 1.981], [1.053, 6.023, 9.773], [8.991, 8.12, 7.875], [5.246, 0.872, 2.322], [5.437, 7.844, 9.666], [0.502, 5.207, 7.606], [7.832, 3.459, 5.269], [1.172, 3.42, 5.65], [4.334, 9.436, 6.334], [1.597, 1.445, 3.831], [3.669, 10.507, 0.951]], "Si": [[6.57, 1.53, 2.954], [8.953, 11.031, 2.05], [0.367, 10.602, 7.246], [6.499, 2.675, 5.81], [2.919, 6.17, 5.289], [4.504, 4.28, 10.198], [0.614, 2.576, 4.314], [0.481, 4.831, 6.047], [0.396, 9.402, 2.29], [0.63, 4.623, 1.901], [3.471, 11.089, 9.08], [9.372, 3.306, 5.624], [6.22, 6.489, 9.383], [8.746, 8.05, 9.438], [4.875, 4.827, 7.317], [7.904, 2.325, 0.621], [8.924, 8.951, 6.481], [10.387, 1.991, 8.122], [3.213, 10.664, 6.189]], "Zr": [[10.645, 2.203, 10.838], [0.971, 8.615, 9.955], [3.003, 0.335, 2.833], [5.543, 6.711, 2.904], [4.902, 1.001, 0.226], [4.363, 8.83, 11.104]]}}, "run_times": ["melt and quench on the learned potential PET-MAD-S 1.6 (with VASP's single points, to correct its pressure), 6 runs (97 to 100 atoms): 3,854 to 6,177 s each on 4 vCPUs (AMD EPYC, Intel Xeon).", "r²SCAN+rVV10 relaxation in VASP, 6 runs (97 to 100 atoms): 283 to 912 s each on 16 vCPUs (AMD EPYC, Intel Xeon).", "r²SCAN response to a field in VASP, 4 runs (98 to 100 atoms): 1,355 to 2,144 s each on 16 vCPUs (AMD EPYC, Intel Xeon).", "r²SCAN response to a field in VASP (again, by damped steps, as the Born charges had missed their sum rule), 4 runs (98 to 100 atoms): 2,669 to 5,088 s each on 16 vCPUs (AMD EPYC).", "r²SCAN+rVV10 force constants in VASP, 4 runs (98 to 100 atoms): 633 to 959 s each on 16 vCPUs (AMD EPYC).", "r²SCAN+rVV10 elastic constants in VASP, 6 runs (97 to 100 atoms): 715 to 1,220 s each on 16 vCPUs (AMD EPYC, Intel Xeon).", "HSE06 levels in VASP, 4 runs (98 to 100 atoms): 159 to 214 s each on 16 vCPUs (AMD EPYC).", "r²SCAN optical spectrum in VASP, 4 runs (98 to 100 atoms): 863 to 1,224 s each on 16 vCPUs (AMD EPYC)."]}